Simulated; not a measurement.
{"formula": "K7O2Cl3", "space_group": "I4/mmm", "property": "Bader charges", "method": {"name": "r²SCAN+rVV10, with Bader's analysis of the density", "program": "our DFT code", "known_error": "In our tests on over 100 crystals, our DFT code's and VASP's mean charges of an element differed by 0.01 e in the median, and by about 0.3 e at most, in perchlorates, where our DFT code's match a calculation with all the electrons."}, "notes": ["A Bader charge is not an oxidation state: in a salt it's usually smaller, and in an alloy it also counts how the atoms share the space.", "Our own script averages the atoms' charges, and gives any maximum of the density on a bond between two like atoms of a non-metal or metalloid to those atoms.", "The remaining notes are on the crystal's structure and ground state.", "The gap in r²SCAN+rVV10 is typically 20 to 30% too narrow, by our tests."], "structure": {"cell": {"a": 5.069, "c": 25.783}, "sites": [["K", "2a", 0, 0, 0], ["K", "4e", 0, 0, 0.1964], ["K", "8g", 0, 0.5, 0.0969], ["O", "4e", 0, 0, 0.0999], ["Cl", "2b", 0, 0, 0.5], ["Cl", "4e", 0, 0, 0.3176]], "relaxed_in": "r²SCAN+rVV10", "starting_structure": "a calculated one from the Alexandria database"}, "values": {"mean_charges_e": {"K": 0.81, "O": -1.51, "Cl": -0.87}, "mean_basin_volumes_Å3": {"K": 22.2, "O": 19.5, "Cl": 42.6}}, "ground_state": {"method": "r²SCAN+rVV10", "program": "our DFT code", "energy_above_hull_meV_per_atom": 36, "magnetic_order": "none"}, "notes_on_the_results": {"notes": ["The basins leave out 3% of the cell, where the density is under 0.001 electrons per bohr³."]}, "run_times": {"this_property": ["Our DFT code, r²SCAN+rVV10 single point with Bader charges (12 atoms, 128 k-points): 25 s on 4 vCPUs (Intel Xeon)."]}}